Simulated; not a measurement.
{"molecule": "RuF3(OH)", "what": "The cross section and rate for the ionisation of trifluoro(hydroxo)ruthenium by electrons, with its polarisability, in the gas", "formula": "HF3ORu", "ligands": {"OH": "hydroxo"}, "about": "Each species is calculated as one molecule in vacuum, in its lowest form found. Molecules are chosen to fill series, and some have never been made.", "series": ["The ions of MF3(OH), in the gas", "The ions of RuF3X, in the gas", "The ions of RuFₙ(OH), in the gas", "The ions of RuF₄₋ₙ(OH)ₙ, in the gas"], "method": {"structure": "The lowest form found of the neutral, a quintet, from starts that the learned potential OrbMol-v2 proposed. It was relaxed in ωB97X-D3(BJ), in PySCF.", "cross_section": "The binary-encounter-Bethe (BEB) model of Kim and Rudd (Phys. Rev. A 50, 3954), a formula with no fitted constant, on the binding and kinetic energies of Hartree–Fock orbitals from PySCF 2.15.1. Those are in def2-TZVP. The level with the largest share (51%) of the orbital that ωB97X-D3(BJ)'s ion lacks is moved to ωB97M-V's vertical ionisation energy, as is any that lies above that, and the others keep Hartree–Fock's energies, which are often too deep. The rates depend strongly on those levels, so they're rougher than the peak. It's the total over all the ions that a collision gives, but leaves out excitation followed by autoionisation. Orbitals of like energies are listed together. Atoms beyond Ne have that basis uncontracted, and SBKJC core potentials, after Huo and Kim (Chem. Phys. Lett. 319, 576). Ionisation from those cores is left out.", "on_G₀W₀'s_levels": "The same sum, on ωB97X-D3(BJ)'s orbitals in that basis, with their binding energies from PySCF's G₀W₀ (density-fitted, by analytic continuation), and with no level moved. Each estimates a band of the photoelectron spectrum, without spin–orbit coupling, though beyond about 20 eV a real band often breaks up into satellites. Levels that DFT puts deeper than 40 eV only keep DFT's energies, and are marked so. A level's make-up is Löwdin's, in the free atoms' orbitals. Each spin has levels of its own, which only roughly stand for the ion's multiplets.", "dipole_and_polarisability": "ωB97M-V without its VV10 term, in PySCF, with all electrons in x2c-TZVPPall and diffuse functions. The polarisability is the electronic part alone, from the dipole in small static fields."}, "checks_against_measurements": ["On 1 measured peak cross section of a transition metal's compound, BEB on Hartree–Fock's levels is off by 0.30 Å² (2.0%), but that is too few to judge. BEB on G₀W₀'s levels is off by 9.7%.", "The rates, and the cross sections away from the peak, aren't checked.", "On 23 measured first photoelectron bands of transition metals' compounds (mostly closed shells), G₀W₀ is off by a mean of 0.25 eV (2.6%) and at most 0.7 eV, which passes the limit of 5% that was set beforehand. Their deeper levels aren't checked.", "On 16 measured polarisabilities (of hydrides, halides, three metallocenes and OsO4), ωB97M-V is off by a mean of 0.31 Å³ (3.6%), which passes the limit of 6% that was set beforehand, as do its trends. It had no case like this one, so this counts as unchecked."], "doubts": ["Some of these results are doubtful; see the notes after them."], "vertical_ionisation_energy_eV": {"ωB97M-V": 11.86, "PBE0-D3(BJ)": 11.68, "r²SCAN-D4": 11.27, "B2GP-PLYP-D3(BJ)": 12.08, "CCSD(T)": 11.86}, "Hartree–Fock_orbitals_[binding_eV,kinetic_eV,electrons]": [[14.2, 57.2, 1], [15.0, 75.2, 1, "moved to the ionisation energy"], [15.2, 70.5, 2], [16.4, 89.6, 3], [16.7, 81.0, 2], [17.2, 79.9, 3], [17.4, 85.3, 2], [17.7, 79.0, 2], [18.1, 79.1, 2], [18.4, 81.6, 1], [18.8, 71.3, 2], [19.7, 69.7, 1], [20.6, 66.1, 1], [21.3, 71.3, 1], [21.9, 74.1, 3], [23.1, 68.5, 1], [36.7, 74.3, 1], [37.5, 75.4, 1], [42.3, 106.2, 5], [43.1, 104.4, 1], [63.1, 61.1, 3], [71.7, 61.2, 3], [91.6, 38.0, 1], [98.6, 37.8, 1], [561.0, 794.5, 2], [715.3, 1013.4, 6]], "BEB_cross_section_Å²": {"12 eV": 0.00334, "15 eV": 0.096, "20 eV": 0.9, "30 eV": 3.36, "50 eV": 6.14, "70 eV": 7.35, "100 eV": 7.98, "200 eV": 7.44, "500 eV": 4.97, "1000 eV": 3.18}, "its_peak": {"eV": 117, "Å²": 8.04}, "BEB_rate_coefficient_for_Maxwellian_electrons_m³_per_s": {"kT = 2 eV": {"value": 2.2e-17, "with_the_methods'_highest_and_lowest_ionisation_energies": [2e-17, 2.6e-17]}, "kT = 3 eV": {"value": 3.3e-16, "with_the_methods'_highest_and_lowest_ionisation_energies": [3.2e-16, 3.6e-16]}, "kT = 5 eV": {"value": 3.8e-15, "with_the_methods'_highest_and_lowest_ionisation_energies": [3.8e-15, 4e-15]}, "kT = 10 eV": {"value": 3.2e-14, "with_the_methods'_highest_and_lowest_ionisation_energies": [3.1e-14, 3.2e-14]}}, "on_G₀W₀'s_levels": {"G₀W₀_levels_[binding_eV,kinetic_eV,electrons,make-up]": [[12.1, 85.1, 1, "42% O 2p, 34% Ru 4d"], [12.4, 89.5, 1, "40% Ru 4d, 39% F 2p"], [12.9, 66.9, 1, "60% O 2p, 31% F 2p"], [12.9, 92.7, 1, "53% F 2p, 41% Ru 4d"], [13.1, 75.0, 1, "41% Ru 4d, 31% F 2p"], [13.3, 77.7, 1, "53% O 2p, 43% F 2p"], [13.9, 84.5, 2, "76% F 2p"], [14.5, 79.2, 3, "79% F 2p"], [14.5, 90.1, 1, "97% F 2p"], [14.9, 72.8, 1, "69% F 2p, 20% Ru 4d"], [15.2, 85.7, 2, "92% F 2p"], [15.5, 79.2, 4, "83% F 2p"], [16.2, 72.7, 2, "56% F 2p, 20% O 2p"], [16.9, 69.1, 1, "60% Ru 4d, 26% F 2p"], [17.2, 74.7, 1, "62% F 2p"], [17.5, 71.9, 2, "50% Ru 4d, 41% F 2p"], [18.2, 75.6, 1, "53% F 2p, 38% Ru 4d"], [18.4, 61.9, 1, "46% O 2p, 21% Ru 4d"], [19.1, 62.1, 1, "39% O 2p, 32% Ru 4d"], [31.4, 75.5, 1, "75% O 2s"], [32.2, 76.5, 1, "76% O 2s"], [35.6, 107.8, 3, "94% F 2s"], [36.4, 106.9, 3, "91% F 2s"], [56.7, 60.8, 3, "98% Ru 4p", "DFT's"], [59.9, 61.0, 3, "99% Ru 4p", "DFT's"], [80.4, 37.8, 1, "98% Ru 4s", "DFT's"], [83.3, 37.8, 1, "98% Ru 4s", "DFT's"], [524.7, 793.9, 2, "100% O 1s", "DFT's"], [673.8, 1012.9, 6, "100% F 1s", "DFT's"]], "BEB_cross_section_Å²": {"15 eV": 0.34, "20 eV": 2.1, "30 eV": 5.24, "50 eV": 8.45, "70 eV": 9.74, "100 eV": 10.3, "200 eV": 9.3, "500 eV": 6.08, "1000 eV": 3.85}, "its_peak": {"eV": 106, "Å²": 10.3}, "BEB_rate_coefficient_for_Maxwellian_electrons_m³_per_s": {"kT = 2 eV": 5.7e-17, "kT = 3 eV": 7.7e-16, "kT = 5 eV": 7.3e-15, "kT = 10 eV": 5e-14}, "agreement": "Its first level, at 12.07 eV, is 2% above ωB97M-V's vertical ionisation energy. Its peak is 28% above that on Hartree–Fock's levels, and its rate at kT = 3 eV is 131% above theirs."}, "in_ωB97M-V": {"dipole_moment_D": 2.33, "mean_polarisability_Å³": 7.01}, "atoms_in_ωB97X-D3(BJ)_Å": "Ru 0.000 0.000 0.000; F -0.998 1.227 -0.932; F -1.011 0.246 1.539; F 1.293 -0.930 0.945; O 0.741 -0.630 -1.588; H 1.443 -1.283 -1.458", "notes_on_the_results": {"doubts": ["The singlet of RuF3(OH) lies too close to its quintet to be sure of its spin.", "In ωB97M-V, RuF3(OH)⁺ at the neutral's structure is a mixture of spins (⟨S²⟩ is 4.24, against 3.75 for a pure quartet), and no energy is corrected for that."]}, "run_times": ["ωB97X-D3(BJ) relaxations of a neutral species, with its vibrations, and its single points in four functionals and with spin–orbit coupling, and its ions at that structure, its Hartree–Fock orbitals and its dipole in small fields, in PySCF (6 atoms): 1,714 s on 4 vCPUs (AMD EPYC).", "ωB97X-D3(BJ) single points of a neutral and its cation, with the neutral's Hartree–Fock orbitals and G0W0 levels, in PySCF (6 atoms): 49 s on 4 vCPUs (Intel Xeon)."]}